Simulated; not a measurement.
{"formula": "ScTiAg4Al2", "space_group": "P4/mmm", "property": "plasma frequency and Fermi velocity", "method": {"name": "r²SCAN", "program": "The DFT code and BoltzTraP2 26.3.1", "known_error": "In our tests on 28 metals, its plasma frequencies missed the measured ones by 13% in the median and were mostly too high, most of all in the magnets Fe and FeSn, at 1.7 and 2.6 times the measured."}, "notes": ["BoltzTraP2 interpolated the bands from 144 irreducible k-points. The sums over the Fermi surface are at 300 K, without spin–orbit coupling. The plasma frequency is Drude's, unscreened. All electrons are taken to have one mean free path λ, which isn't calculated. Correlations that make electrons heavier are left out."], "structure": {"cell": {"a": 4.559, "c": 6.542}, "sites": [["Sc", "1a", 0, 0, 0], ["Ti", "1d", 0.5, 0.5, 0.5], ["Ag", "4i", 0, 0.5, 0.2581], ["Al", "1b", 0, 0, 0.5], ["Al", "1c", 0.5, 0.5, 0]], "relaxed_in": "r²SCAN", "starting_structure": "a calculated one from the Open Quantum Materials Database"}, "values": {"plasma_frequency_eV": 3.89, "rms_fermi_velocity_1e5_m_per_s": 5.72, "resistivity_times_mean_free_path_1e-16_ohm_m2": 19.1, "lowest_plasma_frequency_eV": 3.85, "highest_plasma_frequency_eV": 3.91, "resistivity_times_mean_free_path_along_best_axis_1e-16_ohm_m2": 18.7, "resistivity_times_mean_free_path_along_worst_axis_1e-16_ohm_m2": 20.1}, "ground_state": {"method": "r²SCAN", "program": "dft", "energy_above_hull_meV_per_atom": 90, "magnetic_order": "none"}, "notes_on_the_results": {"notes": ["The plasma frequency is 3.91 eV in the ab plane and 3.85 along c, with a root mean square of 3.89. On their own k-mesh, these sums have 0.30 states per eV and atom at the Fermi level.", "The resistivity times λ is 18.7 × 10⁻¹⁶ Ω m² in the ab plane and 20.1 along c, with a harmonic mean of 19.1."]}, "run_times": {"this_property": ["r²SCAN single point with band energies, 2 runs (8 atoms, 360 k-points): 10 s (bands at 60 k-points) and 22 s (bands at 144 k-points) on 4 vCPUs (Intel Xeon).", "r²SCAN single point with band energies (8 atoms, 360 k-points, bands at 320 k-points): 7 s on 16 vCPUs (AMD EPYC).", "BoltzTraP2, band interpolation and Boltzmann transport, 2 runs (8 atoms): 3 s (4 bands, 60 irreducible k-points) and 3 s (5 bands, 144 irreducible k-points) on 4 vCPUs (AMD EPYC).", "Together these used 4.4 vCPU-minutes."]}}